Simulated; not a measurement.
{"formula": "Sc5Pb3", "space_group": "P6_3/mcm", "property": "relaxed structure and ground state", "method": {"name": "BEEF-vdW", "program": "VASP 6.6.1", "in_general": "The crystal is relaxed with density functional theory in VASP, a plane-wave PAW code, using BEEF-vdW, a nonlocal van der Waals functional that was trained on molecules, solids and surfaces, with spin. DFT starts from a learned potential's guess (PET-MAD or PET-OMat) where that lies near the starting structure, and from the starting structure too where the guess goes far. A few collinear magnetic orders are tried wherever a moment survives, and the relaxation keeps the starting symmetry unless such an order lowers it. All this is at 0 K, for perfectly ordered crystals, without zero-point energy, spin–orbit coupling or a Hubbard U. VASP gives the energies, forces and stresses, and our own optimiser moves the atoms and the cell, with the stress corrected for the finite cutoff."}, "values": {"volume_Å3_per_atom": 24.83, "density_g_per_cm3": 7.08, "formation_energy_eV_per_atom": -0.393, "band_gap_eV": 0.0, "magnetic_order": "none"}, "structure": {"cell": {"a": 8.6, "c": 6.202}, "sites": [["Sc", "4d", "1/3", "2/3", 0], ["Sc", "6g", 0.233, 0, 0.25], ["Pb", "6g", 0.6059, 0, 0.25]], "relaxed_in": "BEEF-vdW", "starting_structure": "a measured one from the Crystallography Open Database", "before_relaxation": {"space_group": "P6_3/mcm", "cell": {"a": 8.467, "c": 6.158}, "sites": [["Sc", "4d", "1/3", "2/3", 0], ["Sc", "6g", 0.24, 0, 0.25], ["Pb", "6g", 0.606, 0, 0.25]]}}, "measured": ["Measured at an unlisted temperature: a = 8.467 Å and c = 6.158 Å (Jeitschko and Parthé, Acta Crystallographica 19, 275, 1965; COD 2310215). The relaxed volume is 3.9% larger. In the measured cell, the relaxed fractional coordinates put every atom within 0.06 Å of its measured place."], "notes_on_the_results": {"notes": ["Relaxed Sc₅Pb₃: space group P6_3/mcm, 16 atoms in the primitive cell, 24.83 Å³ per atom, 7.08 g/cm³", "Neighbours: Sc1 has 6 Pb at 3.07 Å and 8 Sc (2 at 3.10 and 6 at 3.72 Å). Sc2 has 5 Pb (2 at 2.95, 1 at 3.21 and 2 at 3.40 Å) and 10 Sc (2 at 3.47, 4 at 3.69 and 4 at 3.72 Å). Pb has 9 Sc at 2.95 to 3.40 Å and 2 Pb at 3.60 Å.", "Formation energy: −0.393 eV per atom, from hcp Sc (space group P6_3/mmc, ferromagnetic in BEEF-vdW, unlike the real metal) and fcc Pb (space group Fm-3m).", "Magnetism: no moments. No lower state came from starting with parallel or opposed spins.", "Band gap (BEEF-vdW): none, so it is a metal. The density of states at the Fermi level, averaged over about 0.1 eV, is 0.71 per eV per atom."]}, "run_times": {"this_calculation": ["The learned potential PET-MAD, first guess at the structure, which DFT may not use (16 atoms): 13 s on 4 vCPUs (AMD EPYC).", "VASP, BEEF-vdW single point, 10 runs (16 atoms): from 74 s (80 k-points, light settings) to 10 min (80 k-points, spin-polarised, light settings) on 32 vCPUs, summing to 47 min.", "The learned potential PET-OMat, finite-difference Hessian to precondition DFT's relaxation (16 atoms): 10 s on 4 vCPUs (AMD EPYC).", "VASP, BEEF-vdW relaxation (16 atoms, 80 k-points, 4 steps): 7.3 min on 32 vCPUs (AMD EPYC).", "VASP, BEEF-vdW single point with band energies (16 atoms, 175 k-points, bands at 47 k-points): 9.3 min on 32 vCPUs (AMD EPYC).", "Together these used 34 vCPU-hours."]}}